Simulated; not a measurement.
{"formula": "BN", "space_group": "R3m", "property": "infrared spectrum", "method": {"name": "r²SCAN+rVV10, from the harmonic vibrations at Γ and the Born charges, with the response to a field in r²SCAN", "program": "dft", "known_error": "In our tests of r²SCAN on 200 measured infrared and Raman lines of 41 crystals, half of the frequencies were within 1.6% and nine in ten within 7%, soft ones worst, but no intensity was compared with a measurement."}, "notes": ["The lines are at their harmonic, transverse frequencies. Stability away from Γ wasn't calculated. Intensities are areas, averaged over directions and for a mole of the formula as it's written. A relative one has the largest as 100. Brackets give the direction of the field that is absorbed. Only the main shares of the kinetic energy are given.", "The remaining notes are on the crystal's structure and ground state.", "The gap in r²SCAN+rVV10 is typically 20 to 30% too narrow, by our tests."], "structure": {"cell": {"a": 2.5, "c": 9.759}, "sites": [["B", "3a", 0, 0, 0], ["N", "3a", 0, 0, 0.333]], "relaxed_in": "r²SCAN+rVV10", "starting_structure": "a calculated one from the Open Quantum Materials Database"}, "values": {"infrared_active_lines": 2, "strongest_line_cm-1": 1372, "its_intensity_km_per_mol": 2349, "total_intensity_km_per_mol": 2444, "highest_polar_longitudinal_frequency_cm-1": 1622, "lines": [{"frequency_cm-1": 764, "symmetry": "A1 (∥ c)", "relative_intensity": 4, "raman_active": true, "kinetic_energy": "B 56%, N 44%"}, {"frequency_cm-1": 1372, "symmetry": "E (⊥ c)", "relative_intensity": 100, "raman_active": true, "kinetic_energy": "B 56%, N 44%"}]}, "measured": ["Measured on BN (cubic, F-43m): zone-centre LO phonon 1305 cm⁻¹ (polycrystal, Raman scattering).", "Measured on BN (cubic, F-43m): zone-centre LO phonon 1305 cm⁻¹ (zero-pressure intercept of linear pressure fit, Raman spectroscopy).", "Measured on BN (zincblende, F-43m): zone-centre LO phonon 162 meV, or 1310 cm⁻¹ (approximate value, Raman spectroscopy)."], "ground_state": {"method": "r²SCAN+rVV10", "program": "dft", "energy_above_hull_meV_per_atom": 0, "magnetic_order": "none"}, "notes_on_the_results": {"notes": ["By symmetry, the optical modes are A1 + E, seen in both Raman and infrared spectra.", "The Born charges, as means over directions and each element's atoms, are 2.06 for B and −2.06 for N. A line's dipole needn't follow from the mean Born charges, since their principal values run from 0.77 to 2.71 for B and from −2.71 to −0.77 for N.", "The remaining notes are on the crystal's structure and ground state.", "The crystal's relaxation began in space group Cm with 2 atoms in the primitive cell, and ended within 0.03 Å of the higher symmetry of space group R3m."]}, "run_times": {"this_property": ["r²SCAN+rVV10 finite-difference Γ-point phonons with their ground state (2 atoms, 486 k-points): 17 s on 4 vCPUs (Intel Xeon).", "r²SCAN DFPT permittivity and Born charges with their ground state (2 atoms, 486 k-points, further k-points of its own for the field's response): 10 s on 4 vCPUs (Intel Xeon).", "Together these used 1.8 vCPU-minutes."]}}